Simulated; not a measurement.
{"formula": "CmAtO5", "space_group": "C2/c", "property": "relaxed structure and formation energy", "method": {"name": "r²SCAN", "program": "dft", "known_error": "On compounds of Pa to Cm in our tests, with or without rVV10, it missed over 50 measured formation enthalpies by 0.07 to 0.08 eV per atom and 147 volumes by 2.2% on average."}, "notes": ["DFT took every step of the relaxation. No distortion of lower symmetry was looked for, except any that an order of spins or orbitals brings, so the crystal may be unstable against one.", "The values with spin–orbit coupling rest on a further run, with no atom moved and the spins started along c. All the others leave it out. With Pa to Cm we haven't tested the coupling's effect on the formation energy against measurement, and it can differ much between functionals and between programs.", "The hull is built from a list of measured and predicted phases of these elements, in the same method. Most of those were relaxed by a learned potential and then loosely by DFT, which in a few left the potential's cell as it was.", "The density takes Cm's mass number as 247.", "A label such as O1 counts that element's sites, in the structure's order.", "Our list of phases has no other structure of this formula, so none was compared.", "Nearly all the compounds of At and Cm from which the hull is built are copies of like elements' compounds, so a missing competing phase is likelier than usual.", "Spin–orbit coupling, left out unless a result names it, is strong in At. In our r²SCAN tests it raised four astatides' formation energies by 0.2 eV per At atom, lowered KAtF₄'s by as much, and narrowed the astatides' gaps by up to 0.9 eV.", "A partly filled 5f shell has several states in r²SCAN, and a calculation can end in one that is up to 0.1 eV per atom above the lowest, with another gap and another ranking of the magnetic orders.", "The moments on curium are the spins alone, without the orbital moment, which opposes the spin and is usually as large or larger. The real moments on curium, and their order, may be quite different, or they may vanish.", "r²SCAN can choose the wrong magnetic order in a metal."], "caution": "Some of these results are doubtful; see the notes after them.", "structure": {"cell": {"a": 9.184, "b": 6.638, "c": 7.965, "beta": 115.75}, "sites": [["Cm", "4e", 0, 0.463, 0.25], ["At", "4a", 0, 0, 0], ["O", "4e", 0, 0.0889, 0.25], ["O", "8f", 0.0075, 0.3001, 0.9709], ["O", "8f", 0.237, 0.0126, 0.6211]], "relaxed_in": "r²SCAN", "before_relaxation": {"source": "a guess, made by putting other elements into another crystal's structure, with its cell estimated from like compounds, by learned potentials and a fit to DFT's volumes", "space_group": "C2/c", "cell": {"a": 9.055, "b": 6.54, "c": 7.728, "beta": 115.25}, "sites": [["Cm", "4e", 0, 0.4599, 0.25], ["At", "4a", 0, 0, 0], ["O", "4e", 0, 0.0808, 0.25], ["O", "8f", 0.0086, 0.2842, 0.9726], ["O", "8f", 0.2214, 0.0122, 0.6129]]}}, "values": {"formation_energy_eV_per_atom": -1.328, "energy_above_hull_meV_per_atom": 140, "band_gap_eV": 0.0, "states_at_fermi_level_per_eV_per_atom": null, "unenhanced_sommerfeld_coefficient_mJ_per_K2_per_mol_of_atoms": null, "density_g_per_cm3": 8.16, "volume_Å3_per_atom": 15.62, "magnetic_order": "antiferromagnetic", "kind_of_order_is_decided_in_this_method": true, "net_moment_μB_per_formula_unit": 0.0, "formation_energy_with_spin_orbit_eV_per_atom": -1.227, "band_gap_with_spin_orbit_eV": 0.0, "states_at_fermi_level_with_spin_orbit_per_eV_per_atom": null, "dimensions_of_bonding": 3, "is_polar": false, "nearest_neighbours_Å": {"At–O": 1.96, "Cm–O": 2.18}, "neighbours": {"Cm": "7 O at 2.18 to 2.50 Å [distorted CmO₇ pentagonal bipyramid]", "At": "6 O (2 at 1.96, 2 at 2.01 and 2 at 2.08 Å)", "O1": "2 At at 2.08 Å (147° apart) and 1 Cm at 2.48 Å", "O2": "1 At at 2.01 Å and 2 Cm at 2.34 and 2.50 Å", "O3": "1 At at 1.96 Å and 1 Cm at 2.18 Å"}, "lowest_mixture_of_other_formulas": [{"formula": "Cm6AtO12", "space_group": "R-3", "share_of_atoms": 0.452, "formation_energy_eV_per_atom": -2.933, "structure_is_by_analogy": true}, {"formula": "At2O5", "space_group": "P2_1/c", "share_of_atoms": 0.417, "formation_energy_eV_per_atom": -0.33, "structure_is_by_analogy": true}, {"formula": "O2", "space_group": "C2/m", "share_of_atoms": 0.131, "formation_energy_eV_per_atom": -0.028, "structure_is_from": "the Materials Project"}], "energy_above_that_mixture_meV_per_atom": 140}, "notes_on_the_results": {"notes": ["One compound that might be among its lowest competing phases, CmAt₃O₉ (structure by analogy, space group P2_1/c, with 52 atoms in its primitive cell), went uncalculated, so the energy above the hull may be too low.", "Through its 7 O, Cm shares edges with 2 Cm and 2 At, and corners with 4 At. Through its 6 O, At shares edges with 2 Cm, and corners with 4 Cm and 2 At (At–O–At 147°).", "The formation energy is relative to antiferromagnetic distorted double hcp Cm, solid At₂ (a calculated form, as the solid has never been made) and O₂ molecules.", "The relaxed crystal is itself among the listed phases, one built by analogy with a form of NdIO₅.", "Astatine and curium have no stable isotopes, so this crystal is radioactive.", "Any gap is under 0.05 eV, as the valence and conduction bands touch or nearly do. r²SCAN puts the filled 5f levels of curium too high and the empty ones too low, which can close a gap. Such salts are usually insulators, so the real crystal may well have a gap.", "With spin–orbit coupling it has no gap, as the valence and conduction bands touch. Without it there is none, as they overlap by at least 0.02 eV.", "No value is given for the states at the Fermi level or the Sommerfeld coefficient, since the states vary too steeply with energy there for an average to describe them."]}, "run_times": {"relaxation_and_ground_state": ["r²SCAN single point (14 atoms, 48 k-points, spin-polarised): 69 s on 4 vCPUs (Intel Xeon).", "r²SCAN single point, 15 runs (spin-polarised): from 18 s (28 atoms, 48 k-points, light settings) to 1.8 min (28 atoms, 216 k-points) on 16 vCPUs, summing to 11 min.", "r²SCAN relaxation, 3 runs (spin-polarised): from 2.1 min (14 atoms, 48 k-points, 13 steps) to 4.6 min (28 atoms, 100 k-points, 6 steps) on 16 vCPUs (Intel Xeon), summing to 9.0 min.", "r²SCAN single point with band energies, 2 runs (28 atoms, 216 k-points, spin-polarised): 2.4 min (bands at 20 k-points) and 5.3 min (bands at 180 k-points) on 16 vCPUs (Intel Xeon).", "r²SCAN single point with density of states (28 atoms, 60 k-points, 480-point k-mesh for the density of states, spin-polarised): 1.8 min on 16 vCPUs (Intel Xeon).", "r²SCAN+SOC single point with density of states (28 atoms, 60 k-points, 480-point k-mesh for the density of states): 35 min on 16 vCPUs (Intel Xeon).", "r²SCAN+SOC single point with band energies (28 atoms, 60 k-points, bands at 15 k-points): 14 min on 16 vCPUs (Intel Xeon).", "Together these used 21 vCPU-hours."]}}